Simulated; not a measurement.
{"formula": "PdSn2", "space_group": "I4_1/acd", "property": "Bader charges", "method": {"name": "r²SCAN, with Bader's analysis of the density", "program": "our DFT code", "known_error": "In our tests on over 100 crystals, our DFT code's and VASP's mean charges of an element differed by 0.01 e in the median, and by about 0.3 e at most, in perchlorates, where our DFT code's match a calculation with all the electrons."}, "notes": ["A Bader charge is not an oxidation state: in a salt it's usually smaller, and in an alloy it also counts how the atoms share the space.", "Our own script averages the atoms' charges, and gives any maximum of the density on a bond between two like atoms of a non-metal or metalloid to those atoms.", "Electrons between the atoms, as in an electride, count as an atom's unless the density has a maximum there.", "The values leave out spin–orbit coupling.", "The remaining notes are on the crystal's structure and ground state.", "A real form can lie above another if it is made at high pressure or temperature. DFT can also misrank two forms, as r²SCAN puts rutile above anatase, and hcp Co above bcc."], "values": {"mean_charges_e": {"Pd": -0.71, "Sn": 0.35}, "mean_basin_volumes_Å3": {"Pd": 19.8, "Sn": 22.9}}, "structure": {"origin_choice": 2, "cell": {"a": 6.532, "c": 24.562}, "sites": [["Pd", "16d", 0, 0.25, 0.3166], ["Sn", "16e", 0.2509, 0, 0.25], ["Sn", "16f", 0.1589, 0.4089, 0.125]], "relaxed_in": "r²SCAN", "starting_structure": "a measured one from the Crystallography Open Database"}, "ground_state": {"method": "r²SCAN", "program": "our DFT code", "energy_above_hull_meV_per_atom": 7, "magnetic_order": "none"}, "notes_on_the_results": {"notes": ["The remaining notes are on the crystal's structure and ground state.", "The crystal lies 7 meV per atom above another structure of this formula, one built by analogy with a form of PtSn₂, in space group Fm-3m."]}, "run_times": {"this_property": ["Our DFT code, r²SCAN single point with Bader charges (24 atoms, 243 k-points): 31 s on 16 vCPUs (Intel Xeon)."]}}